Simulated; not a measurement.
{"formula": "MnFe5Co6", "space_group": "Immm", "property": "orbital make-up of the electronic states", "method": {"name": "r²SCAN, with Löwdin's projections of the states", "program": "our DFT code", "known_error": "In our tests on 61 crystals, our DFT code and VASP agreed within 0.05 eV on a centre and 1 point on a share nine times in ten, but another choice of orbitals often changes a share by 10 to 60% of itself, and typically moves a centre by 0.1 eV, or by 0.3 for an early metal's d and 0.7 for a metal's p."}, "notes": ["Our DFT code projects the states on free atoms' orbitals, made orthogonal by Löwdin's method, and our own script averages over energy, so counts and shares are approximate.", "A shell's centre is the mean energy of the middle 80% of its filled states, over all its element's atoms, and its marks are the means around their 10% and 90% points. Its count includes its share of the bonds, so a formally empty shell has one too.", "Energies are from the Fermi level, and states are counted down to −12 eV. A shell may have gaps between its marks, so its centre is a mean and needn't be a level. Weight in a distant band can pull a mark far out, and the centre too.", "Densities of states are of both spins, and are converged to about 5%, except beside narrow peaks and in dips. Those at the Fermi level are averaged over about 0.1 eV, so beside a steep edge they take in its tail.", "The remaining notes are on the crystal's structure and ground state.", "r²SCAN can give a metal moments that are too large, or that the real one lacks, and can choose the wrong order."], "caution": "Some of these results are doubtful; see the notes after them.", "structure": {"cell": {"a": 4.023, "b": 5.69, "c": 12.062}, "sites": [["Mn", "2a", 0, 0, 0], ["Fe", "2d", 0.5, 0, 0.5], ["Fe", "4i", 0, 0, 0.3331], ["Fe", "4j", 0.5, 0, 0.1654], ["Co", "4h", 0, 0.2448, 0.5], ["Co", "8l", 0, 0.2526, 0.1685]], "relaxed_in": "r²SCAN", "starting_structure": "a calculated one from the Alexandria database"}, "values": {"filled_shells": {"Mn 3d": {"electrons_per_atom": 5.8, "centre_eV": -2.38, "lower_mark_eV": -4.7, "upper_mark_eV": -1.1}, "Fe 3d": {"electrons_per_atom": 6.6, "centre_eV": -3.39, "lower_mark_eV": -5.3, "upper_mark_eV": -1.6}, "Co 3d": {"electrons_per_atom": 7.8, "centre_eV": -2.7, "lower_mark_eV": -4.8, "upper_mark_eV": -1.3}}, "states_at_the_fermi_level_per_eV_per_atom": 0.18, "mean_states_per_eV_per_atom_in_ranges_from_the_fermi_level": {"−1.5 to 0 eV": 0.74, "−0.3 to 0 eV": 0.17, "0 to 0.3 eV": 0.24, "0 to 1.5 eV": 0.85}, "shares_at_the_fermi_level_percent": {"Fe 3d": 26, "Co 3d": 22, "Mn 3d": 8, "the rest": 44}, "states_at_the_fermi_level_per_eV_per_atom_of_its_element": {"Mn 3d": 0.18, "Fe 3d": 0.12, "Co 3d": 0.079}}, "ground_state": {"method": "r²SCAN", "program": "our DFT code", "energy_above_hull_meV_per_atom": 0, "magnetic_order": "ferromagnetic"}, "notes_on_the_results": {"notes": ["Within 1.5 eV of the Fermi level the density of states, per eV and atom and averaged over about 0.1 eV, is highest (2.21) at the lower end of that range. Within 1.5 eV of the Fermi level it is lowest (0.15) at −0.30 eV.", "The rest of the states lies in shells that aren't named, such as most elements' outer s, or in no orbital, as between the atoms. At the Fermi level it is so large that the named shells are a poor description. Most metals' empty p shells aren't projected on, so their neighbours' counts and shares take in part of that weight."]}, "run_times": {"this_property": ["Our DFT code, r²SCAN single point with density of states (12 atoms, 9×9×9 k-mesh, 17×17×17 k-mesh for the density of states, spin-polarised): 2.2 min on 16 vCPUs (AMD EPYC)."]}}